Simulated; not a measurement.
{"formula": "PdSn2", "space_group": "I4_1/acd", "property": "relaxed structure and ground state", "method": {"name": "rVV10", "program": "VASP 6.6.1", "in_general": "The crystal is relaxed with density functional theory in VASP, a plane-wave PAW code, using rVV10, a nonlocal van der Waals functional, with spin. DFT starts from a learned potential's guess (PET-MAD or PET-OMat) where that lies near the starting structure, and from the starting structure too where the guess goes far. A few collinear magnetic orders are tried wherever a moment survives, and the relaxation keeps the starting symmetry unless such an order lowers it. All this is at 0 K, for perfectly ordered crystals, without zero-point energy, spin–orbit coupling or a Hubbard U. VASP gives the energies, forces and stresses, and our own optimiser moves the atoms and the cell, with the stress corrected for the finite cutoff."}, "structure": {"origin_choice": 2, "cell": {"a": 6.658, "c": 25.157}, "sites": [["Pd", "16d", 0, 0.25, 0.3169], ["Sn", "16e", 0.2491, 0, 0.25], ["Sn", "16f", 0.1581, 0.4081, 0.125]], "relaxed_in": "rVV10", "starting_structure": "a measured one from the Crystallography Open Database", "before_relaxation": {"space_group": "I4_1/acd", "origin_choice": 2, "cell": {"a": 6.491, "c": 24.353}, "sites": [["Pd", "16d", 0, 0.25, 0.3167], ["Sn", "16e", 0.2474, 0, 0.25], ["Sn", "16f", 0.1578, 0.4078, 0.125]]}}, "values": {"volume_Å3_per_atom": 23.23, "density_g_per_cm3": 8.19, "formation_energy_eV_per_atom": -0.345, "band_gap_eV": 0.0, "magnetic_order": "none"}, "measured": ["Measured at an unlisted temperature: a = 6.491 Å and c = 24.353 Å (Solid State Sciences 6, 147, 2004; COD 1536200). The relaxed volume is 8.7% larger. In the measured cell, the relaxed fractional coordinates put every atom within 0.02 Å of its measured place."], "notes_on_the_results": {"notes": ["Relaxed PdSn₂: space group I4_1/acd, 24 atoms in the primitive cell, 23.23 Å³ per atom, 8.19 g/cm³", "Neighbours: Pd has 8 Sn (2 at 2.89 and 6 at 2.90 Å) and 1 Pd at 2.92 Å. Sn1 has 4 Pd (2 at 2.89 and 2 at 2.90 Å) and 6 Sn (2 at 3.26 and 4 at 3.33 Å). Sn2 has 4 Pd at 2.90 Å and 3 Sn (1 at 2.98 and 2 at 3.26 Å).", "Formation energy: −0.345 eV per atom, from fcc Pd (space group Fm-3m, ferromagnetic in rVV10, unlike the real metal) and grey Sn (space group Fd-3m).", "Magnetism: no moments. No lower state came from starting with parallel spins.", "Band gap (rVV10): none, so it is a metal. The density of states at the Fermi level, averaged over about 0.1 eV, is 0.40 per eV per atom."]}, "run_times": {"this_calculation": ["The learned potential PET-MAD, first guess at the structure, which DFT may not use (24 atoms): 11 s on 4 vCPUs (AMD EPYC).", "VASP, rVV10 single point, 4 runs (24 atoms): from 3.2 min (9 k-points, spin-polarised, light settings) to 10 min (100 k-points) on 32 vCPUs, summing to 25 min.", "The learned potential PET-OMat, finite-difference Hessian to precondition DFT's relaxation (24 atoms): 7 s on 4 vCPUs (Intel Xeon).", "VASP, rVV10 relaxation (24 atoms, 75 k-points, 3 steps): 16 min on 32 vCPUs (AMD EPYC).", "VASP, rVV10 single point with band energies (24 atoms, 100 k-points, bands at 49 k-points): 31 min on 32 vCPUs (Intel Xeon).", "Together these used 39 vCPU-hours."]}}